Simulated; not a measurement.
{"formula": "CaGe(PO4)2", "space_group": "C2/c", "property": "Seebeck coefficient against doping and temperature", "of": {"carriers": "holes"}, "method": {"name": "Boltzmann equation at a constant relaxation time, on HSE06's bands with spin–orbit coupling, as our own script fitted them to its levels and r²SCAN's", "program": "The DFT code and BoltzTraP2 26.3.1"}, "notes": ["BoltzTraP2 interpolated the bands from 186 k-points that symmetry leaves distinct, and misses further points near the edges by about 2 meV.", "Each mass is that of one parabolic band with as many holes and the same conductivity or Seebeck coefficient.", "The values without an axis are for grains of all orientations side by side. In so low a symmetry the axes are the conductivity's principal ones, which are found anew at each doping and temperature.", "While one sign of carrier conducts, the coefficient depends on how the relaxation time changes with energy, and not on its length. The second set of values has scattering in proportion to the density of states, which in doped crystals missed measurements by more, nearly always falling short, and sometimes had the wrong sign.", "Doping only moves the Fermi level in the static crystal's bands, which is crude at 10²¹ per cm³. Phonon drag and polarons are left out, and whether the crystal can be so doped or so heated isn't calculated.", "The remaining notes are on the crystal's structure and ground state.", "The gap in r²SCAN is typically 20 to 30% too narrow, by our tests."], "caution": "Some of these results are doubtful; see the notes after them.", "structure": {"cell": {"a": 15.698, "b": 5.082, "c": 7.781, "beta": 116.88}, "sites": [["Ca", "4e", 0, 0.6701, 0.25], ["Ge", "4c", 0.25, 0.25, 0], ["P", "8f", 0.1423, 0.2364, 0.256], ["O", "8f", 0.0444, 0.2777, 0.0925], ["O", "8f", 0.1432, 0.0296, 0.8577], ["O", "8f", 0.1611, 0.4659, 0.4027], ["O", "8f", 0.2258, 0.2289, 0.2067]], "relaxed_in": "r²SCAN", "starting_structure": "a measured one from the Crystallography Open Database"}, "values": {"net_doping_per_cm3": [1e+18, 1e+19, 1e+20, 1e+21], "seebeck_coefficient_microvolt_per_K": {"300 K": [605, 408, 218, 85], "600 K": [711, 512, 318, 145], "900 K": [766, 568, 371, 183]}, "seebeck_coefficient_with_scattering_by_density_of_states_microvolt_per_K": {"300 K": [544, 347, 161, 20], "600 K": [635, 437, 242, 73], "900 K": [693, 495, 298, 114]}, "seebeck_coefficient_by_axis_microvolt_per_K": {"best conducting": {"300 K": [607, 409, 220, 84], "600 K": [709, 511, 316, 140], "900 K": [760, 562, 365, 175]}, "second": {"300 K": [607, 410, 220, 94], "600 K": [720, 522, 328, 157], "900 K": [776, 578, 381, 193]}, "third": {"300 K": [591, 393, 200, 35], "600 K": [672, 474, 278, 105], "900 K": [745, 546, 351, 178]}}, "conductivity_over_relaxation_time_1e18_per_ohm_m_s": {"300 K": [0.014, 0.14, 1.4, 12], "600 K": [0.012, 0.12, 1.2, 10], "900 K": [0.0094, 0.094, 0.93, 8.3]}, "conductivity_over_relaxation_time_by_axis_1e18_per_ohm_m_s": {"best conducting": {"300 K": [0.022, 0.22, 2.2, 19], "600 K": [0.019, 0.19, 1.9, 16], "900 K": [0.015, 0.15, 1.5, 13]}, "second": {"300 K": [0.016, 0.16, 1.6, 14], "600 K": [0.014, 0.14, 1.4, 12], "900 K": [0.012, 0.12, 1.2, 11]}, "third": {"300 K": [0.004, 0.04, 0.38, 2.2], "600 K": [0.0027, 0.026, 0.25, 1.7], "900 K": [0.0018, 0.018, 0.18, 1.4]}}, "fermi_level_below_the_valence_band_top_eV": {"300 K": [-0.12, -0.06, 0.01, 0.13], "600 K": [-0.3, -0.18, -0.05, 0.1], "900 K": [-0.51, -0.33, -0.15, 0.05]}, "conductivity_mass_in_electron_masses": {"300 K": [2.0, 2.0, 2.0, 2.4], "600 K": [2.4, 2.4, 2.4, 2.8], "900 K": [3.0, 3.0, 3.0, 3.4]}, "seebeck_mass_in_electron_masses": {"300 K": [2.4, 2.4, 2.4, 3.0], "600 K": [2.7, 2.7, 2.7, 2.9], "900 K": [2.7, 2.8, 2.8, 2.8]}, "highest_power_factor_over_relaxation_time_1e10_W_per_m_K2_s": {"300 K": 8.3, "600 K": 21, "900 K": 28}, "doping_at_that_power_factor_per_cm3": {"300 K": 1e+21, "600 K": 9e+20, "900 K": 1e+21}, "seebeck_coefficient_at_that_power_factor_microvolt_per_K": {"300 K": 85, "600 K": 150, "900 K": 183}, "with_a_coefficient_of_at_least_100_microvolt_per_K": {"highest_power_factor_over_relaxation_time_1e10_W_per_m_K2_s": {"300 K": 8.2}, "doping_at_that_power_factor_per_cm3": {"300 K": 7e+20}, "seebeck_coefficient_at_that_power_factor_microvolt_per_K": {"300 K": 100}}, "gap_of_these_bands_eV": 6.44}, "ground_state": {"method": "r²SCAN", "program": "dft", "energy_above_hull_meV_per_atom": 0, "magnetic_order": "none"}, "notes_on_the_results": {"notes": ["The bands are r²SCAN's, corrected by a fit to HSE06's own levels at 37 k-points. Near the edges the fit misses a point that is left out of it by about 3 meV, on average.", "The bands have a gap of 6.44 eV, against a gap of 5.24 eV in r²SCAN with spin–orbit coupling.", "Within 0.3 eV of their top, the valence bands have maxima at the zone-boundary point k = (1, 0, 0) (one valley) and at the zone-boundary point k = (0, 0, 0.5) (one valley, 0.12 eV lower). Here k is in the reciprocal axes of the conventional cell. Valleys with a barrier of under 15 meV between them count as one.", "The highest power factor is sought among the dopings of 10¹⁷ to 10²¹ per cm³ that give the coefficient the carriers' own sign, and leave the Fermi level within 0.5 eV of the gap. At 300 and 900 K it is still rising at one of those limits. At 300 K its coefficient is under 100 μV/K in size, so the carriers' own conduction of heat would leave a poor thermoelectric."], "on_the_method": {"known_error": "In our only tests with gaps over 1 eV in r²SCAN, on three oxides and TiCoSb, whose gaps reach 2.2 eV, it fell short of all 14 measured coefficients, typically by a third."}}, "run_times": {"this_property": ["r²SCAN+SOC single point with band energies, 6 runs (24 atoms, 36 k-points): from 17 s (bands at 7 k-points) to 59 s (bands at 67 k-points) on 16 vCPUs (AMD EPYC), summing to 4.0 min.", "Gaussian-process model of a hybrid's correction to the bands, 3 runs: 1 to 2 s each on 4 vCPUs (AMD EPYC), summing to 5 s.", "HSE06+SOC single point with band energies, 3 runs (24 atoms, 16 k-points, light settings): from 93 s (bands at 9 k-points) to 2.0 min (bands at 12 k-points) on 32 vCPUs (AMD EPYC), summing to 5.2 min.", "BoltzTraP2, band interpolation and Boltzmann transport (24 atoms, 14 bands, 186 irreducible k-points): 6 s on 4 vCPUs (AMD EPYC).", "BoltzTraP2, band interpolation and search for valleys (24 atoms, 14 bands, 186 irreducible k-points): 4 s on 4 vCPUs (AMD EPYC).", "Together these used 3.8 vCPU-hours."]}}